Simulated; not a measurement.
{"material": "amorphous SrO on GaP", "family": "amorphous insulators on silicon, germanium and other cubic channels", "design": {"channel": "GaP", "host": "Sr", "guest": null, "share": 0.1, "nitrogen": 0}, "what": "one periodic stack of amorphous SrO and GaP(001), with two interfaces", "formula": "Ga48Sr58O70P40", "method": "A stack is periodic, with two abrupt interfaces on GaP(001), and has no native oxide, interlayer, hydrogen or fixed charge. Both of the channel's faces end in Ga. The insulator has just enough extra anions to take the electrons of the faces' cut bonds. The insulator was melted and quenched between the faces by the learned potential PET-MAD, with every mass set to 25 u, under restraints that keep the channel whole, its back bonds free of anions, the anions apart and the film unpolarised. Then r²SCAN relaxed it for up to about eight steps at one k-point, with the channel's inner planes held, and lined up the two sides by the potentials at their atoms. The insulator's edges are medians over 6 cells of the glass alone, which PET-MAD quenched and r²SCAN relaxed. They are from PBE0 with 1/ε∞ of exact exchange, in one snapshot of PET-MAD's zero-point and 300 K vibrations. The channel's edges are HSE06's at r²SCAN's lattice, with the valence edge raised as spin–orbit coupling raises r²SCAN's. The code is our DFT code, but for the channel's lattice and spin–orbit shift and the glass's ε∞, which are VASP's.", "check_against_measurements": {"summary": "This method failed its check, against internal photoemission from one group on 12 channels and photoemission from seven groups on silicon. Between channels, a change in the insulator's conduction edge over the channel's valence edge was 0.68 eV off (root mean square), where 0.5 was allowed and predicting no change gives 0.70. A change of insulator was 0.69 eV off for electrons, against 0.64, and 0.87 for holes, against 0.92. Without silica, both were about twice as far off as predicting no change. Against internal photoemission, the conduction edges of insulators other than silica lay 0.5 eV too low on silicon, on average, and 0.5 eV too high on germanium. Barriers for holes were 0.7 eV too high on average, and Al₂O₃'s and HfO₂'s on silicon 0.9 to 2.3 eV too high. Nine of the alloy channels weren't compared, SiGe among them. The channel's gap, which the barrier for electrons subtracts, is unchecked, as are the density, the permittivity and the bonds.", "properties": {}}, "caveats": ["The potential feels no long-range field, and it sets where the ions near the interface end up, and so the interface's dipole. Melting eight pairs again in r²SCAN moved their mean barriers by up to 0.7 eV, and the standard errors leave that out.", "A stack has a gap if r²SCAN gives it over 0.3 eV at its one k-point. The others are averaged in, and the mean is unsound if they are the majority.", "By our own rule, a cell is partly crystallised if its cations' strongest Bragg peak is over half a perfect crystal's. Glassy ones have 0.15 to 0.4 of it, and some lie between.", "The hybrid's gaps of these glasses can miss those of real films by about 2 eV either way. Silica's is 9.9 eV against a measured 8.9 (Afanas'ev and Stesmans, 2000)."], "this_stack": {"electron_barrier_ev": 0.226, "hole_barrier_ev": 1.662, "r2scan_gap_at_one_k_point_ev": 2.071}, "mean_of_all_stacks": {"electron_barrier_ev": 0.47, "hole_barrier_ev": 1.418, "percent_with_a_gap": 100.0}, "partly_crystallised": false, "strongest_bragg_peak_of_the_cations": 0.165, "mean_atom_of_the_channel_faces": {"bonds_to_insulator_anions": 1.938, "bonds_to_insulator_cations": 0.0, "bonds_along_the_face": 0.0, "share_with_under_four_bonds": 0.062}, "largest_force_left_ev_angstrom": 0.149, "quench_ps": 13.8, "structure_from_learned_potential": {"lattice_angstrom": [[10.9, 0.0, 0.0], [0.0, 10.9, 0.0], [0.0, 0.0, 37.603]], "sites_fractional": [["Ga", 0.0374, 0.0257, 0.3654], ["Ga", 0.2517, 0.2516, 0.3582], ["Ga", 0.0614, 0.5396, 0.3705], ["Ga", 0.2757, 0.7635, 0.3605], ["Ga", 0.4941, 0.9867, 0.3605], ["Ga", 0.7283, 0.2044, 0.3616], ["Ga", 0.4738, 0.4671, 0.3681], ["Ga", 0.7467, 0.7536, 0.3602], ["P", 0.1268, 0.3879, 0.3272], ["P", 0.3765, 0.1211, 0.3248], ["P", 0.1331, 0.8797, 0.3277], ["P", 0.3857, 0.6176, 0.3282], ["P", 0.6206, 0.3646, 0.3291], ["P", 0.8842, 0.1189, 0.3273], ["P", 0.6271, 0.8739, 0.3241], ["P", 0.8873, 0.624, 0.3321], ["Ga", 0.9995, 0.2554, 0.291], ["Ga", 0.2504, 0.001, 0.2891], ["Ga", 0.0023, 0.7533, 0.2915], ["Ga", 0.2539, 0.5028, 0.2899], ["Ga", 0.5, 0.2496, 0.2896], ["Ga", 0.7556, 0.0019, 0.2893], ["Ga", 0.5011, 0.7453, 0.2895], ["Ga", 0.7497, 0.4965, 0.2926], ["P", 0.125, 0.125, 0.2536], ["P", 0.375, 0.375, 0.2536], ["P", 0.125, 0.625, 0.2536], ["P", 0.375, 0.875, 0.2536], ["P", 0.625, 0.125, 0.2536], ["P", 0.875, 0.375, 0.2536], ["P", 0.625, 0.625, 0.2536], ["P", 0.875, 0.875, 0.2536], ["Ga", 0.0, 0.0, 0.2174], ["Ga", 0.25, 0.25, 0.2174], ["Ga", 0.0, 0.5, 0.2174], ["Ga", 0.25, 0.75, 0.2174], ["Ga", 0.5, 0.0, 0.2174], ["Ga", 0.75, 0.25, 0.2174], ["Ga", 0.5, 0.5, 0.2174], ["Ga", 0.75, 0.75, 0.2174], ["P", 0.125, 0.375, 0.1812], ["P", 0.375, 0.125, 0.1812], ["P", 0.125, 0.875, 0.1812], ["P", 0.375, 0.625, 0.1812], ["P", 0.625, 0.375, 0.1812], ["P", 0.875, 0.125, 0.1812], ["P", 0.625, 0.875, 0.1812], ["P", 0.875, 0.625, 0.1812], ["Ga", 0.0, 0.25, 0.1449], ["Ga", 0.25, 0.0, 0.1449], ["Ga", 0.0, 0.75, 0.1449], ["Ga", 0.25, 0.5, 0.1449], ["Ga", 0.5, 0.25, 0.1449], ["Ga", 0.75, 0.0, 0.1449], ["Ga", 0.5, 0.75, 0.1449], ["Ga", 0.75, 0.5, 0.1449], ["P", 0.125, 0.125, 0.1087], ["P", 0.375, 0.375, 0.1087], ["P", 0.125, 0.625, 0.1087], ["P", 0.375, 0.875, 0.1087], ["P", 0.625, 0.125, 0.1087], ["P", 0.875, 0.375, 0.1087], ["P", 0.625, 0.625, 0.1087], ["P", 0.875, 0.875, 0.1087], ["Ga", 0.0009, 0.9981, 0.0728], ["Ga", 0.2488, 0.2532, 0.0724], ["Ga", 0.9957, 0.4958, 0.0709], ["Ga", 0.2495, 0.75, 0.0746], ["Ga", 0.5048, 0.0051, 0.0714], ["Ga", 0.7492, 0.2508, 0.0687], ["Ga", 0.4979, 0.5006, 0.0718], ["Ga", 0.7487, 0.7519, 0.0718], ["P", 0.1211, 0.3689, 0.0342], ["P", 0.3823, 0.1398, 0.0355], ["P", 0.1302, 0.8713, 0.0379], ["P", 0.3672, 0.6294, 0.0377], ["P", 0.6123, 0.3829, 0.03], ["P", 0.8855, 0.1165, 0.0329], ["P", 0.6326, 0.8835, 0.0341], ["P", 0.8644, 0.6199, 0.0335], ["Ga", 0.041, 0.2065, 0.996], ["Ga", 0.2653, 0.9992, 0.0059], ["Ga", 0.0118, 0.7351, 0.0036], ["Ga", 0.2372, 0.5109, 0.0015], ["Ga", 0.4547, 0.2905, 0.9919], ["Ga", 0.7975, 0.9662, 0.9951], ["Ga", 0.4795, 0.7702, 0.0046], ["Ga", 0.6924, 0.5495, 0.9953], ["Sr", 0.7872, 0.5062, 0.4149], ["O", 0.9056, 0.6037, 0.5673], ["Sr", 0.3464, 0.3941, 0.6247], ["Sr", 0.7708, 0.9433, 0.4438], ["Sr", 0.9782, 0.2247, 0.4278], ["O", 0.8514, 0.3385, 0.8902], ["O", 0.6007, 0.7247, 0.7324], ["O", 0.9876, 0.6545, 0.7175], ["O", 0.2912, 0.6534, 0.8015], ["O", 0.9813, 0.6817, 0.896], ["Sr", 0.4518, 0.1621, 0.799], ["O", 0.1498, 0.1454, 0.3845], ["Sr", 0.6116, 0.3937, 0.581], ["O", 0.2679, 0.8443, 0.8894], ["Sr", 0.5943, 0.9346, 0.7543], ["Sr", 0.4208, 0.619, 0.7457], ["Sr", 0.0713, 0.7448, 0.5916], ["Sr", 0.9563, 0.4961, 0.9392], ["O", 0.9138, 0.8148, 0.4779], ["Sr", 0.0986, 0.5482, 0.7678], ["O", 0.725, 0.0368, 0.6333], ["O", 0.0129, 0.9528, 0.5719], ["O", 0.3882, 0.5119, 0.6875], ["O", 0.1587, 0.3736, 0.7169], ["Sr", 0.6601, 0.978, 0.8401], ["Sr", 0.8747, 0.1185, 0.5909], ["O", 0.607, 0.0919, 0.3833], ["Sr", 0.0226, 0.2204, 0.9012], ["O", 0.4595, 0.3783, 0.7725], ["Sr", 0.0864, 0.2269, 0.6738], ["Sr", 0.2671, 0.2511, 0.5269], ["O", 0.3779, 0.6105, 0.4789], ["Sr", 0.8194, 0.6408, 0.509], ["Sr", 0.3789, 0.3085, 0.7123], ["O", 0.0532, 0.0713, 0.7179], ["O", 0.28, 0.1735, 0.6454], ["Sr", 0.9844, 0.8063, 0.8364], ["O", 0.3898, 0.066, 0.5512], ["Sr", 0.8915, 0.5088, 0.6795], ["O", 0.545, 0.5023, 0.4112], ["Sr", 0.711, 0.6889, 0.5915], ["O", 0.3578, 0.3468, 0.3873], ["O", 0.1114, 0.3707, 0.8062], ["O", 0.3745, 0.8889, 0.9802], ["Sr", 0.1839, 0.5929, 0.6866], ["O", 0.618, 0.8358, 0.8916], ["O", 0.3435, 0.2131, 0.855], ["Sr", 0.2138, 0.0071, 0.5956], ["O", 0.0111, 0.9936, 0.8918], ["O", 0.8553, 0.12, 0.4766], ["O", 0.7154, 0.2227, 0.5531], ["Sr", 0.2663, 0.8777, 0.774], ["O", 0.9603, 0.2755, 0.9592], ["Sr", 0.2408, 0.4621, 0.4404], ["O", 0.2868, 0.7856, 0.571], ["O", 0.5055, 0.2192, 0.9497], ["Sr", 0.0034, 0.8678, 0.693], ["O", 0.0182, 0.4695, 0.4122], ["Sr", 0.4022, 0.605, 0.5509], ["Sr", 0.1489, 0.1974, 0.765], ["Sr", 0.8899, 0.0375, 0.7682], ["Sr", 0.5945, 0.616, 0.9151], ["O", 0.3417, 0.4101, 0.9743], ["Sr", 0.8375, 0.8595, 0.9153], ["O", 0.5154, 0.5926, 0.6119], ["Sr", 0.2121, 0.0271, 0.856], ["Sr", 0.0104, 0.4258, 0.5917], ["Sr", 0.2863, 0.1122, 0.4425], ["O", 0.7691, 0.6622, 0.6515], ["O", 0.1735, 0.661, 0.3891], ["O", 0.4658, 0.9309, 0.8106], ["O", 0.1555, 0.8601, 0.645], ["Sr", 0.4985, 0.7413, 0.4354], ["O", 0.411, 0.5476, 0.8846], ["Sr", 0.3129, 0.4341, 0.8274], ["Sr", 0.9745, 0.4705, 0.8503], ["Sr", 0.545, 0.4604, 0.4899], ["O", 0.9195, 0.8497, 0.9759], ["O", 0.9661, 0.9773, 0.4063], ["O", 0.5606, 0.3073, 0.6416], ["Sr", 0.7398, 0.2647, 0.9433], ["O", 0.7183, 0.7418, 0.4064], ["Sr", 0.0066, 0.9918, 0.509], ["Sr", 0.6747, 0.8568, 0.6711], ["O", 0.1969, 0.9492, 0.4747], ["Sr", 0.077, 0.8151, 0.4369], ["O", 0.9371, 0.6194, 0.804], ["O", 0.0994, 0.9847, 0.8025], ["Sr", 0.2078, 0.6276, 0.9088], ["O", 0.4671, 0.9167, 0.6512], ["O", 0.7764, 0.2847, 0.4015], ["O", 0.7347, 0.3989, 0.7119], ["Sr", 0.5128, 0.0936, 0.6152], ["O", 0.1647, 0.2739, 0.4647], ["O", 0.1553, 0.0895, 0.9759], ["Sr", 0.5761, 0.1061, 0.513], ["O", 0.674, 0.1386, 0.7842], ["O", 0.1391, 0.4217, 0.8979], ["Sr", 0.8682, 0.2972, 0.5114], ["Sr", 0.2961, 0.9785, 0.6878], ["O", 0.5822, 0.6713, 0.9769], ["O", 0.734, 0.0211, 0.9528], ["Sr", 0.3556, 0.8807, 0.5143], ["Sr", 0.4168, 0.7542, 0.8501], ["O", 0.2726, 0.7728, 0.7194], ["Sr", 0.1275, 0.9026, 0.9376], ["O", 0.6239, 0.5859, 0.5385], ["O", 0.4583, 0.2444, 0.4753], ["O", 0.1234, 0.6257, 0.9765], ["Sr", 0.5622, 0.2694, 0.4217], ["O", 0.3908, 0.8693, 0.3848], ["O", 0.3485, 0.0963, 0.7451], ["O", 0.7648, 0.4602, 0.4748], ["O", 0.7967, 0.9215, 0.7223], ["O", 0.9114, 0.3072, 0.6399], ["Sr", 0.3581, 0.7385, 0.6325], ["Sr", 0.7382, 0.2187, 0.671], ["Sr", 0.8101, 0.7138, 0.757], ["Sr", 0.3506, 0.3391, 0.9105], ["O", 0.399, 0.3882, 0.56], ["O", 0.0449, 0.2522, 0.5534], ["O", 0.5501, 0.9147, 0.4745], ["Sr", 0.6791, 0.3557, 0.7702], ["Sr", 0.5955, 0.5269, 0.6711], ["O", 0.7982, 0.8789, 0.8048], ["Sr", 0.5218, 0.9858, 0.9385], ["O", 0.1656, 0.5418, 0.6241], ["O", 0.7374, 0.4924, 0.9516]]}, "structure_after_r2scan": {"lattice_angstrom": [[10.9, 0.0, 0.0], [0.0, 10.9, 0.0], [0.0, 0.0, 37.603]], "sites_fractional": [["Ga", 0.0295, 0.0249, 0.3653], ["Ga", 0.2439, 0.2507, 0.3583], ["Ga", 0.0493, 0.5434, 0.3699], ["Ga", 0.2681, 0.7638, 0.3605], ["Ga", 0.4889, 0.9858, 0.3605], ["Ga", 0.7214, 0.2051, 0.3617], ["Ga", 0.465, 0.4658, 0.3689], ["Ga", 0.7393, 0.7544, 0.3603], ["P", 0.1218, 0.3895, 0.3273], ["P", 0.3722, 0.1219, 0.325], ["P", 0.1287, 0.8811, 0.3273], ["P", 0.3813, 0.618, 0.3285], ["P", 0.6147, 0.3651, 0.3294], ["P", 0.8796, 0.1212, 0.3272], ["P", 0.6227, 0.8751, 0.3236], ["P", 0.8821, 0.6272, 0.3315], ["Ga", 0.9984, 0.2552, 0.291], ["Ga", 0.2491, 1.0, 0.289], ["Ga", 0.0007, 0.753, 0.2913], ["Ga", 0.252, 0.5015, 0.29], ["Ga", 0.4981, 0.2486, 0.2896], ["Ga", 0.7544, 0.0016, 0.2893], ["Ga", 0.499, 0.7437, 0.2895], ["Ga", 0.7474, 0.4955, 0.2929], ["P", 0.125, 0.125, 0.2536], ["P", 0.375, 0.375, 0.2536], ["P", 0.125, 0.625, 0.2536], ["P", 0.375, 0.875, 0.2536], ["P", 0.625, 0.125, 0.2536], ["P", 0.875, 0.375, 0.2536], ["P", 0.625, 0.625, 0.2536], ["P", 0.875, 0.875, 0.2536], ["Ga", 0.0, 0.0, 0.2174], ["Ga", 0.25, 0.25, 0.2174], ["Ga", 0.0, 0.5, 0.2174], ["Ga", 0.25, 0.75, 0.2174], ["Ga", 0.5, 0.0, 0.2174], ["Ga", 0.75, 0.25, 0.2174], ["Ga", 0.5, 0.5, 0.2174], ["Ga", 0.75, 0.75, 0.2174], ["P", 0.125, 0.375, 0.1812], ["P", 0.375, 0.125, 0.1812], ["P", 0.125, 0.875, 0.1812], ["P", 0.375, 0.625, 0.1812], ["P", 0.625, 0.375, 0.1812], ["P", 0.875, 0.125, 0.1812], ["P", 0.625, 0.875, 0.1812], ["P", 0.875, 0.625, 0.1812], ["Ga", 0.0, 0.25, 0.1449], ["Ga", 0.25, 0.0, 0.1449], ["Ga", 0.0, 0.75, 0.1449], ["Ga", 0.25, 0.5, 0.1449], ["Ga", 0.5, 0.25, 0.1449], ["Ga", 0.75, 0.0, 0.1449], ["Ga", 0.5, 0.75, 0.1449], ["Ga", 0.75, 0.5, 0.1449], ["P", 0.125, 0.125, 0.1087], ["P", 0.375, 0.375, 0.1087], ["P", 0.125, 0.625, 0.1087], ["P", 0.375, 0.875, 0.1087], ["P", 0.625, 0.125, 0.1087], ["P", 0.875, 0.375, 0.1087], ["P", 0.625, 0.625, 0.1087], ["P", 0.875, 0.875, 0.1087], ["Ga", 0.0003, 0.9989, 0.0723], ["Ga", 0.2485, 0.253, 0.0722], ["Ga", 0.9952, 0.4949, 0.0706], ["Ga", 0.2493, 0.7498, 0.0748], ["Ga", 0.5054, 0.0049, 0.0714], ["Ga", 0.7498, 0.2506, 0.0684], ["Ga", 0.4985, 0.4997, 0.0718], ["Ga", 0.7495, 0.7512, 0.0719], ["P", 0.1192, 0.3668, 0.034], ["P", 0.3831, 0.1391, 0.0361], ["P", 0.1296, 0.8705, 0.0382], ["P", 0.3675, 0.6283, 0.0384], ["P", 0.6132, 0.3817, 0.0305], ["P", 0.8864, 0.1184, 0.0321], ["P", 0.6343, 0.8829, 0.0349], ["P", 0.8641, 0.619, 0.0339], ["Ga", 0.0439, 0.2041, 0.9935], ["Ga", 0.2673, 0.996, 0.0065], ["Ga", 0.0113, 0.7345, 0.0036], ["Ga", 0.2365, 0.5108, 0.0023], ["Ga", 0.4556, 0.2888, 0.9922], ["Ga", 0.7964, 0.9654, 0.9952], ["Ga", 0.4814, 0.7688, 0.0056], ["Ga", 0.6933, 0.5479, 0.9954], ["Sr", 0.7743, 0.5084, 0.4149], ["O", 0.8663, 0.6075, 0.569], ["Sr", 0.3076, 0.3966, 0.6228], ["Sr", 0.7508, 0.944, 0.4421], ["Sr", 0.963, 0.2209, 0.4273], ["O", 0.8405, 0.3394, 0.89], ["O", 0.5363, 0.7399, 0.7756], ["O", 0.9491, 0.6507, 0.7197], ["O", 0.2497, 0.6524, 0.8042], ["O", 0.9774, 0.6853, 0.8985], ["Sr", 0.4215, 0.1786, 0.8016], ["O", 0.1409, 0.1451, 0.3843], ["Sr", 0.5706, 0.3946, 0.5762], ["O", 0.2757, 0.8433, 0.8924], ["Sr", 0.538, 0.9515, 0.7572], ["Sr", 0.3871, 0.6051, 0.7533], ["Sr", 0.0324, 0.7515, 0.5926], ["Sr", 0.9604, 0.493, 0.9401], ["O", 0.8911, 0.8132, 0.477], ["Sr", 0.057, 0.5478, 0.7702], ["O", 0.6873, 0.0526, 0.6311], ["O", 0.9745, 0.9567, 0.5714], ["O", 0.3583, 0.5184, 0.6903], ["O", 0.1327, 0.3727, 0.7195], ["Sr", 0.6375, 0.9834, 0.8421], ["Sr", 0.8418, 0.1264, 0.5896], ["O", 0.6034, 0.089, 0.3835], ["Sr", 0.0198, 0.2246, 0.8919], ["O", 0.4272, 0.3852, 0.7734], ["Sr", 0.0511, 0.2313, 0.6764], ["Sr", 0.2314, 0.251, 0.5263], ["O", 0.3493, 0.6134, 0.4766], ["Sr", 0.7916, 0.6434, 0.5091], ["Sr", 0.3466, 0.3125, 0.7147], ["O", 0.0109, 0.0783, 0.7207], ["O", 0.2445, 0.1761, 0.6451], ["Sr", 0.9791, 0.8273, 0.837], ["O", 0.3598, 0.0687, 0.5514], ["Sr", 0.8447, 0.5231, 0.6803], ["O", 0.5321, 0.5005, 0.4125], ["Sr", 0.6667, 0.6882, 0.5902], ["O", 0.3494, 0.3454, 0.3873], ["O", 0.069, 0.3681, 0.8092], ["O", 0.3772, 0.8865, 0.9821], ["Sr", 0.1522, 0.5851, 0.6892], ["O", 0.6158, 0.837, 0.893], ["O", 0.3158, 0.224, 0.858], ["Sr", 0.1733, 0.0148, 0.5953], ["O", 0.0073, 0.9925, 0.8911], ["O", 0.835, 0.119, 0.4749], ["O", 0.6872, 0.2278, 0.5503], ["Sr", 0.2481, 0.8732, 0.7758], ["O", 0.9704, 0.2698, 0.9551], ["Sr", 0.2217, 0.4644, 0.4388], ["O", 0.2472, 0.7885, 0.5699], ["O", 0.5044, 0.219, 0.9499], ["Sr", 0.9993, 0.8594, 0.6999], ["O", 0.0041, 0.4756, 0.4117], ["Sr", 0.3614, 0.6046, 0.548], ["Sr", 0.1175, 0.1897, 0.7688], ["Sr", 0.84, 0.0488, 0.766], ["Sr", 0.59, 0.6178, 0.9155], ["O", 0.3415, 0.4089, 0.9761], ["Sr", 0.8338, 0.858, 0.915], ["O", 0.4686, 0.5906, 0.6082], ["Sr", 0.2305, 0.0189, 0.8565], ["Sr", 0.977, 0.4311, 0.5929], ["Sr", 0.2687, 0.1153, 0.4428], ["O", 0.715, 0.6697, 0.6516], ["O", 0.1638, 0.6629, 0.3885], ["O", 0.4239, 0.9589, 0.8193], ["O", 0.1223, 0.8714, 0.6448], ["Sr", 0.4787, 0.7445, 0.4353], ["O", 0.4052, 0.5487, 0.8856], ["Sr", 0.2628, 0.4353, 0.8341], ["Sr", 0.9455, 0.4913, 0.8535], ["Sr", 0.5204, 0.4662, 0.4854], ["O", 0.9189, 0.8505, 0.9766], ["O", 0.9538, 0.9756, 0.4056], ["O", 0.5244, 0.3133, 0.6369], ["Sr", 0.7428, 0.2621, 0.9428], ["O", 0.7023, 0.7406, 0.4058], ["Sr", 0.979, 0.9894, 0.5082], ["Sr", 0.6532, 0.8776, 0.6676], ["O", 0.1731, 0.9529, 0.4749], ["Sr", 0.0591, 0.812, 0.437], ["O", 0.9071, 0.6342, 0.8073], ["O", 0.0984, 0.9916, 0.8046], ["Sr", 0.2068, 0.6373, 0.9086], ["O", 0.4382, 0.9178, 0.6523], ["O", 0.7658, 0.2869, 0.4016], ["O", 0.685, 0.4065, 0.7108], ["Sr", 0.4719, 0.0994, 0.6144], ["O", 0.1436, 0.2763, 0.4643], ["O", 0.1601, 0.0866, 0.9766], ["Sr", 0.5484, 0.1066, 0.5125], ["O", 0.6381, 0.1452, 0.7852], ["O", 0.1337, 0.4322, 0.8943], ["Sr", 0.8439, 0.2977, 0.51], ["Sr", 0.268, 0.9862, 0.6873], ["O", 0.5819, 0.6684, 0.978], ["O", 0.7297, 0.019, 0.9534], ["Sr", 0.3283, 0.8835, 0.5147], ["Sr", 0.418, 0.7446, 0.8441], ["O", 0.217, 0.7843, 0.7193], ["Sr", 0.121, 0.9074, 0.9371], ["O", 0.5869, 0.5888, 0.5359], ["O", 0.4387, 0.2452, 0.4743], ["O", 0.1224, 0.6236, 0.9774], ["Sr", 0.5524, 0.2653, 0.4218], ["O", 0.383, 0.8702, 0.3843], ["O", 0.331, 0.0941, 0.7455], ["O", 0.7436, 0.4628, 0.4749], ["O", 0.7343, 0.9173, 0.7262], ["O", 0.8792, 0.3181, 0.6416], ["Sr", 0.3186, 0.7426, 0.6311], ["Sr", 0.7001, 0.2312, 0.6688], ["Sr", 0.7637, 0.7302, 0.7674], ["Sr", 0.3466, 0.3437, 0.9123], ["O", 0.3559, 0.39, 0.5587], ["O", 0.0142, 0.256, 0.5541], ["O", 0.5261, 0.9165, 0.4746], ["Sr", 0.6457, 0.364, 0.7703], ["Sr", 0.5514, 0.5197, 0.6653], ["O", 0.7927, 0.9, 0.8097], ["Sr", 0.5166, 0.981, 0.9384], ["O", 0.1314, 0.5488, 0.6257], ["O", 0.74, 0.4911, 0.9521]]}, "definitions": "The barrier for holes is the channel's valence edge less the insulator's, and that for electrons is the insulator's conduction edge less the channel's. By our own rule, the glass's valence edge passes over one filled level for every 20 anions, which in oxides usually puts it 0.2 to 0.7 eV under the highest, and with nitrogen can put it further. Its conduction edge passes over up to as many empty levels that are spread over fewer than ten atoms.", "run_times": ["r²SCAN and HSE06 on the channel's crystal in our DFT code (8 atoms): 15 s on 16 vCPUs (AMD EPYC).", "melt, quench and vibrations of the glass with PET-MAD, 6 runs (100 atoms): 852 to 1,405 s each on 4 vCPUs (AMD EPYC, Intel Xeon).", "r²SCAN relaxation of the glass in our DFT code, 6 runs (100 atoms): 129 to 1,080 s each on 16 vCPUs (AMD EPYC, Intel Xeon).", "levels of the glass in our DFT code, once with HSE06 and twice with dielectric-dependent PBE0, 6 runs (100 atoms): 289 to 394 s each on 16 vCPUs (AMD EPYC, Intel Xeon).", "melt and quench of the insulator on the channel with PET-MAD, 10 runs (216 atoms): 408 to 1,104 s each on 16 vCPUs (AMD EPYC, Intel Xeon).", "r²SCAN relaxation of the stack in our DFT code, 10 runs (216 atoms): 193 to 566 s each on 16 vCPUs (AMD EPYC, Intel Xeon)."]}